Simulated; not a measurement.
{"formula": "AgCuIn2S4", "space_group": "I-42m", "property": "point defect", "of": {"defect": "Cu on In's site"}, "method": {"name": "DD-RSH-CAM supercell at one k-point, with the atoms held where r²SCAN left them after a search in PBEsol, and corrected for its size", "program": "VASP 6.6.1, with our DFT code for the band gap and the permittivities, and pydefect 0.10.1 for the correction"}, "notes": ["Those differ slightly, which adds to the error of any difference between the runs, and can by itself fail a check.", "Charges from +2 to −4 were calculated, in a supercell of 48 atoms whose images lie 10.6 Å apart. There, at one mean-value k-point, away from Γ, VASP relaxed 22 defect structures with PBEsol, and then, with r²SCAN, the best at each charge that the defect held. A relaxation stops, often at its first step in the second functional, once it is predicted to gain under 4 meV more in the first or 8 meV in the second, and that gain is counted. One that runs out of steps may have up to 50 meV left. The size correction (after Kumagai and Oba) uses a static permittivity of 9.9 to 11.2 by axis, from our DFT code's perturbation theory with r²SCAN. That functional gives this crystal a direct gap of only 0.31 eV, so the permittivity is a rough one, from a coarse k-mesh that avoids the points of high symmetry.", "VASP then ran DD-RSH-CAM on six of the defect's structures and on the perfect cell, with the atoms held. Those are the states that were stable in r²SCAN or might become so, with any other spin that lay lowest in PBEsol but that neither of the two could hold, and the hybrid hasn't tested any other charge. The valence-band top is the perfect cell's highest level, moved by r²SCAN's step from its k-point to the true top, and the gap of 1.5 eV is DD-RSH-CAM's by our DFT code. DD-RSH-CAM's share of exact exchange falls from 100% at short range to 12% at long range, which is the inverse of the crystal's electronic permittivity, and is half way between at 0.4 Å. In our tests DD-RSH-CAM gives Cu₂O its measured gap, but makes those of CuCl, CuBr and CuI 0.5 to 0.8 eV too wide.", "Where Cu has a partly filled d or f shell, its levels are less sure, since its structures and spins come from semilocal functionals, and a hybrid too can misplace such a shell.", "Each charge's spin was chosen at a k-point that splits degenerate levels, and in PBEsol unless another came close there, so a higher one may be the true one. Only the nearest neighbours are listed, so longer bonds may be left out.", "The remaining notes are on the crystal's structure and ground state.", "r²SCAN puts Cu's and Ag's filled d levels too high, so such a compound's gap is typically 0.6 to 1.1 eV too narrow, and can close."], "caution": "Some of these results are doubtful; see the notes after them.", "structure": {"cell": {"a": 5.681, "c": 11.296}, "sites": [["Ag", "2a", 0, 0, 0], ["Cu", "2b", 0, 0, 0.5], ["In", "4d", 0, 0.5, 0.25], ["S", "8i", 0.2316, 0.2316, 0.3803]], "relaxed_in": "r²SCAN", "starting_structure": "a calculated one from the Alexandria database"}, "values": {"host_band_gap_eV": 1.5, "stable_charges": [0, -1], "further_charges_may_be_stable": true, "transition_levels": [{"charges": "0/-1", "above_valence_band_eV": 0.94, "below_conduction_band_eV": 0.57}]}, "ground_state": {"method": "r²SCAN", "program": "our DFT code", "energy_above_hull_meV_per_atom": 6, "magnetic_order": "none"}, "notes_on_the_results": {"notes": ["A charge of +1 isn't counted, since its last carriers may belong to the host, and stay near the defect only in so small a cell. But it may be a real state of the defect.", "As the Fermi level rises through the gap, the defect's charge seems to go from +1 to 0, then −1. (+1/0) isn't settled, and came out 0.79 eV above the valence-band top and 0.72 eV below the conduction-band bottom. (0/−1) lies 0.94 eV above the valence-band top and 0.57 eV below the conduction-band bottom.", "Counting from the valence-band top, the study from r²SCAN's energies, in HSE06's gap of 1.1 eV, has (0/−1) at 0.14 eV. That puts (0/−1) 0.94 eV below HSE06's conduction-band bottom.", "At a charge of −1, with one unpaired electron and 92% of the atoms' spin on one Cu, it has 4 S at 2.32 to 2.40 Å, where In had 4 S at 2.49 Å. At a charge of 0, with two unpaired electrons and 90% of the atoms' spin on two Cu, it has 4 S at 2.29 to 2.32 Å, where In had 4 S at 2.49 Å. At a charge of +1, with one unpaired electron and 93% of the atoms' spin on three Cu, it has 4 S at 2.29 to 2.32 Å, where In had 4 S at 2.49 Å.", "At a charge of 0, DD-RSH-CAM leaves a force of 0.9 eV/Å, net of any in the perfect cell, on an atom, so that state might gain up to some tenths of an eV by relaxing.", "The closed shell at a charge of −2 didn't come out stable, but may be, since in r²SCAN the size correction and the valence-band top's move to HSE06's come to over two thirds of its level's height."], "on_the_method": {"known_error": "This sort of defect wasn't checked systematically, but donors' levels deeper than 0.1 eV were 0.4 eV from measured ones on average, and anion vacancies' 0.2 eV."}}, "run_times": {"this_property": ["Our DFT code, r²SCAN DFPT permittivity and Born charges with their ground state (8 atoms, 200 k-points, 10×10×10 k-mesh for the density and further k-points of its own for the field's response): 76 s on 16 vCPUs (AMD EPYC).", "Our DFT code, RPA@r²SCAN dielectric matrix at one q-point with its ground state (8 atoms, 4 k-points, 760 empty bands, 150 eV screening cutoff): 14 s on 16 vCPUs (AMD EPYC).", "Our DFT code, DD-RSH-CAM single point (8 atoms, 75 k-points): 53 s on 16 vCPUs (AMD EPYC).", "Our DFT code, r²SCAN single point (8 atoms, 75 k-points): 7 s on 4 vCPUs (AMD EPYC).", "Our DFT code, HSE06 single point (8 atoms, 75 k-points): 29 s on 16 vCPUs (AMD EPYC).", "Our DFT code, r²SCAN single point with band energies (8 atoms, 5×5×5 k-mesh, bands at 4 k-points): 8 s on 4 vCPUs (AMD EPYC).", "Our DFT code, r²SCAN DFPT permittivity and Born charges with their ground state (8 atoms, 75 k-points): 9.4 min on 4 vCPUs (AMD EPYC).", "Our DFT code, r²SCAN DFPT Γ-point phonons with their ground state (8 atoms, 75 k-points): 7.6 min on 16 vCPUs (AMD EPYC).", "pydefect, finite-size charge corrections, 32 runs: 1 to 5 s each on 4 vCPUs, summing to 68 s.", "Its runs, timed or not, include those on the perfect crystal, and the semilocal search for the defect's structures."]}}